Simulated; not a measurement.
{"formula": "SrPt4ZnSb", "space_group": "R-3", "property": "optical response and colour of a metal", "method": {"name": "r²SCAN", "program": "dft", "known_error": "In our tests on 21 metals, its reflectance near 633 nm missed the measured one by 4 percentage points in the median, but by 19 to 28 in copper, TiN and AuAl₂, and in an earlier test by 38 in VN."}, "notes": ["The spectrum is that of independent particles, without local fields or spin–orbit coupling. The free electrons' damping isn't calculated, but taken as 0.1 eV. The transitions between bands are smeared by 0.1 eV, and their lifetimes, which would smooth peaks and dips, are left out.", "A reflectance is a flat surface's at normal incidence, and the colour is that of its mirror reflection in daylight. They and ε are means over polarisations. The film is free-standing and has that mean ε, and the sunlight is AM1.5G. The sphere is far smaller than the wavelength, and a value for a range is a mean over photon energy.", "The lowest plasmon is taken as the first energy at which ε₁ rises through zero with an ε₂ under 2, or under 5 if that zero is sharp. The strongest peak of energy loss can lie far higher. Over 8 eV ε₁ often grazes zero, so the plasmon can be many eV wide, and another zero could have counted. Its energy hasn't been tested against measurement."], "values": {"unscreened_plasma_energy_of_free_electrons_eV": 2.22, "least_unscreened_plasma_energy_over_polarisations_eV": 1.92, "polarisation_of_plasmon_and_onset": "along c", "lowest_plasmon_eV": 13.11, "interband_onset_eV": null, "reflectance_percent": {"450 nm": 54, "550 nm": 61, "633 nm": 59, "650 nm": 59}, "permittivity_at_633_nm": {"ε1": 0.99, "ε2": 27}, "interband_ε2": {"0.5 eV": 56, "0.75 eV": 52, "1 eV": 40, "1.25 eV": 37, "1.5 eV": 31, "2 eV": 27, "3 eV": 13, "5 eV": 6.3}, "colour_CIELAB": {"L*": 82, "a*": -3, "b*": 5, "C*": 6}, "sunlight_absorbed_by_an_opaque_piece_percent": 41, "daylight_through_a_10_nm_film_percent": 18, "width_of_hyperbolic_range_eV": 0.0, "absorption_of_a_small_sphere_in_water_um2_per_um3": {"400 to 700 nm": 15, "700 to 1350 nm": 3.8}, "mean_interband_ε2_from_800_to_2500_nm": 43}, "structure": {"cell": {"a": 5.453, "c": 30.312}, "sites": [["Sr", "3a", 0, 0, 0], ["Sr", "3b", 0, 0, 0.5], ["Pt", "6c", 0, 0, 0.1881], ["Pt", "18f", 0.0006, 0.4556, 0.0689], ["Zn", "6c", 0, 0, 0.3334], ["Sb", "6c", 0, 0, 0.1048]], "relaxed_in": "r²SCAN", "starting_structure": "a calculated one, made by putting other elements into a structure from the Materials Project or the Crystallography Open Database and relaxing it with the learned potential PET-OMat"}, "ground_state": {"method": "r²SCAN", "program": "dft", "energy_above_hull_meV_per_atom": 19, "magnetic_order": "none"}, "notes_on_the_results": {"notes": ["The free electrons' plasma energy is 2.22 eV (1.9 across c and 2.7 along c). The plasmon is given for light polarised along c, where the crystal conducts best. That polarisation's ε₁ first rises through zero at 0.26 eV, but with an ε₂ of 93 that is too damped to count as a plasmon. The lowest zero that is sharp, or has little loss, is the plasmon at 13.11 eV.", "Up to 8 eV, the mean ε₂ of the transitions between bands has a local peak of 56 at 0.6 eV. For light polarised along c, the ε₂ of the transitions between bands is already over 1 at 0.3 eV, the lowest energy that is looked at, so no onset is given. A clear window, in which it stays under 1 just above the plasmon, is looked for only where the plasmon lies under 5 eV.", "At 633 nm, by axis, ε is 4.5 + 31i across c and −6.1 + 21i along c. Depending on the polarisation, it reflects 58% across c and 61% along c, a contrast of 2 points by the unrounded values.", "The absorption of a small sphere of it in water has no strong, clear peak between 0.5 and 5 eV, but rises to 64 μm² per μm³ by 5 eV. The sphere's plasmon needs ε₁ near −3.5 and a small ε₂.", "From 0.82 eV to 2.08 eV, ε₁ is negative for one polarisation and positive for another, and that is the widest of several such stretches. But to count as hyperbolic it has to be larger in size than ε₂ in both, and no such range is 0.05 eV wide. Within that stretch it comes nearest at 1.71 eV, where ε is 8.6 + 31i across c and −7.3 + 27i along c."]}, "run_times": {"this_property": ["r²SCAN single point with independent-particle optics (14 atoms, 256 k-points, 236 bands, k·p interpolation between the k-points): 63 s on 16 vCPUs (AMD EPYC)."]}}